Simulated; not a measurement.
{"material": "Fm-3m LaMg₃(110) on P6₃mc Ru₇B₃(11-20)", "family": "joints between two conductors", "design": {"substrate": "Ru7B3", "film": "LaMg3", "fit": 1}, "method": "One abrupt interface between two stoichiometric slabs in vacuum, at 0 K, with the film strained to the substrate. Indices are on the axes of each space group's standard setting. Each crystal was relaxed beforehand in r²SCAN+rVV10 in VASP. The learned potential PET-MAD ranked its faces and endings, and with D3 chose the arrangement, and but for magnetic metals and some other magnets set the film's thinning and inner displacements and each slab's far face, which DFT holds as they are. r²SCAN+rVV10 in our DFT code (PAW, 480 eV, dipole correction) relaxed up to 6 Å on each side of the interface, and the same atoms of each slab alone, for up to three pairs of endings. The values are those of the pair with the highest work of separation less the cost of its two cuts, which is the potential's less what the bare slabs gain in DFT.", "check_against_measurements": {"summary": "The works were compared with published values for 30 pairs. The 6 pairs of solid elements, whose values rest on estimated surface energies, were 0.27 J/m² off (root mean square), but the 24 of a metal on a carbide, nitride or boride, mostly measured as liquid drops and then raised by 28% (the median by which the solid metals' calculated surface energies exceed their liquids' measured surface tensions), were 1.3 J/m² too high on average, and their differences hardly beat predicting none (1.15 against 1.26 J/m²). The work functions of 41 faces, nearly all of elements, were 0.31 eV off, and 0.11 eV too low on average. Works between other compounds, and the distance, are unchecked. About a fifth of the library was added after this comparison: most of its magnets, ordered alloys and semimetals, every crystal of over 24 atoms, and those with Pr, Nd or a noble gas.", "properties": {"work of separation": {"bar": "missed, with an error in a change of 1.18 J/m², against a bar of 0.45 and 1.44 for predicting no change", "least_change_taken_as_resolved": "1.45 J/m²"}, "contact potential": {"bar": "missed, with an error in a change of 0.41 eV, against a bar of 0.30 and 0.82 for predicting no change", "least_change_taken_as_resolved": "0.45 eV"}}}, "warnings": ["Nothing tests how far the two crystals would react in time, or whether this interface could be grown. Other faces, endings or oxygen contents can give very different values."], "caution": "Some of these results are doubtful; see the notes after them.", "substrate": {"formula": "Ru7B3", "space_group": "P6_3mc", "lattice_lengths_A": [7.454, 7.454, 4.7], "face": "(11-20)", "cells_in_the_ending": 1, "outer_planes_before_relaxing": "Ru₆B₂, Ru₄B₂ at 1.4 Å, Ru₄B₂ at 2.3 Å", "on_the_relaxed_bare_face": "each element's outermost atom lies at a depth of 0.0 Å for B and 0.0 Å for Ru", "bare_work_function_eV": 4.81}, "film": {"formula": "LaMg3", "space_group": "Fm-3m", "lattice_lengths_A": [7.47, 7.47, 7.47], "face": "(110)", "cells_in_the_ending": 1, "outer_planes_before_relaxing": "LaMg₃, LaMg₃ at 2.6 Å", "on_the_relaxed_bare_face": "each element's outermost atom lies at a depth of 0.0 Å for Mg and 0.1 Å for La", "note": "The lattice lengths are the unstrained crystal's, and the bare levels the strained film's.", "bare_work_function_eV": 3.6}, "fit": "3 cells of LaMg₃(110) on 2 of Ru₇B₃(11-20), with [1-1-2] along [0001], in 121.3 Å² and 220 atoms; the film is strained by +2.7% and −0.2% in the plane and −0.7% along its normal", "values": {"work_of_separation_J_per_m2": 3.72, "shortest_distance_across_A": 2.37, "contact_potential_eV": -1.21}, "standard_errors": {}, "definitions": {"work_of_separation_J_per_m2": "The energy to part the interface into two relaxed slabs, with the film still strained.", "shortest_distance_across_A": "The shortest distance between an atom of the substrate and one of the film.", "contact_potential_eV": "The film's work function less the substrate's, on the bare faces that join."}, "search": ["the learned potential PET-MAD, with D3's dispersion, relaxed 32 placings of 3 pairs of endings, and has a work of separation of 3.87 J/m² for this one", "Ru₇B₃ ends, before relaxing and in one cell of its face, in Ru₆B₂, Ru₄B₂ at 1.4 Å, Ru₄B₂ at 2.3 Å", "LaMg₃ ends, before relaxing and in one cell of its face, in LaMg₃, LaMg₃ at 2.6 Å"], "other_endings": ["in the same DFT with Ru₇B₃ ending in Ru₄B₂, Ru₄B₂ at 0.9 Å, Ru₆B₂ at 2.4 Å, which ranks 0.21 J/m² behind: contact potential −1.45 eV and work of separation 3.49 J/m², with a bare work function of 5.05 eV for Ru₇B₃ and Mg–B nearest across (its joined cell's furthest atom, of Mg, moved 1.23 Å; less sure, for a rearranged joined cell)", "in the same DFT with Ru₇B₃ ending in Ru₃B, Ru₄B₂ at 1.4 Å, Ru₄B₂ at 2.3 Å (the cut goes through a plane of Ru₆B₂, and leaves it partly filled, with Ru₃B), which ranks 0.53 J/m² behind: contact potential −0.97 eV and work of separation 3.47 J/m², with a bare work function of 4.57 eV for Ru₇B₃ and Mg–B nearest across (its joined cell's furthest atom, of Mg, moved 2.32 Å; less sure, for a rearranged joined cell)"], "bonding": "shortest distance across 2.37 Å (Mg–B, the film's atom first); contacts within 1.17 times their covalent radii and 0.7 Å of both atoms' shortest: Mg–B 3.3 per nm² at 2.37–2.58 Å, Mg–Ru 24.7 per nm² at 2.62–3.31 Å, La–Ru 6.6 per nm² at 2.72–3.23 Å, La–B 2.5 per nm² at 2.72–3.00 Å", "structure": {"cell_A": [[9.399, 0.0, 0.0], [0.0, 12.91, 0.0], [0.0, 0.0, 40.32]], "symbols": "Ru Ru Ru Ru B B B B Ru Ru Ru Ru Ru Ru Ru Ru Ru Ru B B Ru Ru Ru Ru B B B B Ru Ru Ru Ru Ru Ru Ru Ru Ru Ru B B Ru Ru Ru Ru B B B B Ru Ru Ru Ru Ru Ru Ru Ru Ru Ru B B Ru Ru Ru Ru B B B B Ru Ru Ru Ru Ru Ru Ru Ru Ru Ru B B Ru Ru Ru Ru B B B B Ru Ru Ru Ru Ru Ru Ru Ru Ru Ru B B Ru Ru Ru Ru B B B B Ru Ru Ru Ru Ru Ru Ru Ru Ru Ru B B Ru Ru Ru Ru B B B B Ru Ru Ru Ru Ru Ru Ru Ru Ru Ru B B Ru Ru Ru Ru B B B B Ru Ru Ru Ru Ru Ru Ru Ru Ru Ru B B La Mg Mg Mg La Mg Mg Mg La Mg Mg Mg La Mg Mg Mg La Mg Mg Mg La Mg Mg Mg La Mg Mg Mg La Mg Mg Mg La Mg Mg Mg La Mg Mg Mg La Mg Mg Mg La Mg Mg Mg La Mg Mg Mg La Mg Mg Mg La Mg Mg Mg", "substrate_atoms": 160, "positions_from_the_learned_potential_A": [[0.83, 12.08, 7.23], [3.18, 0.83, 7.24], [2.22, 3.46, 7.21], [9.27, 9.45, 7.21], [3.57, 5.08, 7.3], [1.21, 7.82, 7.3], [3.42, 11.61, 7.38], [1.07, 1.3, 7.39], [2.21, 9.92, 7.94], [9.26, 2.99, 7.94], [0.73, 5.68, 7.96], [3.08, 7.23, 7.96], [0.03, 10.83, 9.37], [2.38, 2.08, 9.38], [3.14, 4.91, 9.36], [0.8, 8.0, 9.37], [0.03, 0.56, 9.29], [2.38, 12.35, 9.29], [1.25, 4.01, 9.25], [3.6, 8.9, 9.25], [0.82, 5.66, 10.67], [3.18, 7.24, 10.67], [2.36, 9.94, 10.68], [0.01, 2.96, 10.68], [3.59, 11.67, 10.95], [1.24, 1.24, 10.95], [3.59, 5.22, 11.44], [1.24, 7.68, 11.44], [2.35, 3.5, 11.66], [0.0, 9.41, 11.66], [0.87, 12.12, 11.65], [3.22, 0.79, 11.65], [0.02, 4.3, 13.02], [2.37, 8.61, 13.02], [3.18, 11.34, 13.02], [0.83, 1.57, 13.02], [0.01, 7.01, 13.02], [2.35, 5.9, 13.02], [1.24, 10.46, 13.02], [3.59, 2.45, 13.02], [0.83, 12.12, 14.38], [3.18, 0.79, 14.38], [2.35, 3.51, 14.41], [0.01, 9.4, 14.41], [3.59, 5.23, 14.63], [1.24, 7.68, 14.63], [3.59, 11.69, 15.14], [1.24, 1.22, 15.14], [2.35, 9.96, 15.37], [0.01, 2.95, 15.37], [0.83, 5.67, 15.39], [3.18, 7.24, 15.39], [0.0, 10.75, 16.73], [2.38, 2.15, 16.72], [3.19, 4.87, 16.73], [0.84, 8.03, 16.73], [0.0, 0.54, 16.7], [2.37, 12.36, 16.73], [1.25, 4.0, 16.72], [3.59, 8.91, 16.72], [0.82, 5.62, 18.09], [3.19, 7.27, 18.11], [2.32, 9.96, 18.11], [9.37, 2.95, 18.11], [3.61, 11.68, 18.4], [1.24, 1.22, 18.33], [3.5, 5.27, 18.86], [1.19, 7.6, 18.83], [2.28, 3.49, 19.06], [9.37, 9.32, 18.99], [0.87, 12.13, 18.98], [3.22, 0.78, 19.06], [9.34, 4.21, 20.41], [2.31, 8.57, 20.31], [3.01, 11.2, 20.4], [0.83, 1.66, 20.34], [9.27, 6.96, 20.35], [2.22, 5.9, 20.4], [1.0, 10.51, 20.36], [3.7, 2.47, 20.21], [5.53, 12.08, 7.23], [7.88, 0.83, 7.24], [6.92, 3.46, 7.21], [4.57, 9.45, 7.21], [8.27, 5.08, 7.3], [5.91, 7.82, 7.3], [8.12, 11.61, 7.38], [5.77, 1.3, 7.39], [6.91, 9.92, 7.94], [4.56, 2.99, 7.94], [5.43, 5.68, 7.96], [7.78, 7.23, 7.96], [4.73, 10.83, 9.37], [7.08, 2.08, 9.38], [7.84, 4.91, 9.36], [5.5, 8.0, 9.37], [4.73, 0.56, 9.29], [7.08, 12.35, 9.29], [5.95, 4.01, 9.25], [8.3, 8.9, 9.25], [5.52, 5.66, 10.67], [7.88, 7.24, 10.67], [7.06, 9.94, 10.68], [4.71, 2.96, 10.68], [8.29, 11.67, 10.95], [5.94, 1.24, 10.95], [8.29, 5.22, 11.44], [5.94, 7.68, 11.44], [7.05, 3.5, 11.66], [4.7, 9.41, 11.66], [5.57, 12.12, 11.65], [7.92, 0.79, 11.65], [4.72, 4.3, 13.02], [7.07, 8.61, 13.02], [7.88, 11.34, 13.02], [5.53, 1.57, 13.02], [4.7, 7.01, 13.02], [7.05, 5.9, 13.02], [5.94, 10.46, 13.02], [8.29, 2.45, 13.02], [5.53, 12.12, 14.38], [7.88, 0.79, 14.38], [7.05, 3.51, 14.41], [4.7, 9.4, 14.41], [8.29, 5.23, 14.63], [5.94, 7.68, 14.63], [8.29, 11.69, 15.14], [5.94, 1.22, 15.14], [7.05, 9.96, 15.37], [4.7, 2.95, 15.37], [5.53, 5.67, 15.39], [7.88, 7.24, 15.39], [4.72, 10.76, 16.75], [7.06, 2.15, 16.74], [7.88, 4.89, 16.74], [5.53, 8.04, 16.74], [4.7, 0.54, 16.73], [7.05, 12.36, 16.74], [5.94, 4.02, 16.73], [8.28, 8.9, 16.75], [5.51, 5.67, 18.11], [7.83, 7.25, 18.09], [7.02, 9.97, 18.16], [4.68, 2.96, 18.12], [8.26, 11.71, 18.37], [5.96, 1.16, 18.33], [8.31, 5.24, 18.88], [5.92, 7.71, 18.89], [7.05, 3.53, 19.02], [4.65, 9.45, 19.12], [5.56, 12.09, 19.18], [7.97, 0.81, 19.03], [4.65, 4.38, 20.37], [7.05, 8.61, 20.44], [8.13, 11.12, 20.4], [5.68, 1.77, 20.32], [4.62, 7.04, 20.38], [6.95, 5.9, 20.35], [6.06, 10.47, 20.35], [8.13, 2.4, 20.5], [3.53, 12.85, 32.94], [6.66, 10.7, 32.79], [6.7, 0.96, 33.11], [0.35, 11.83, 33.11], [8.23, 12.85, 30.46], [5.1, 2.09, 30.44], [8.21, 9.6, 30.36], [5.12, 11.8, 30.36], [3.53, 12.85, 27.82], [6.67, 10.7, 27.82], [6.63, 1.0, 27.82], [0.44, 11.79, 27.82], [8.29, 12.82, 25.11], [5.1, 2.08, 25.34], [8.2, 9.52, 25.29], [5.11, 11.8, 25.11], [3.95, 0.17, 22.08], [6.92, 10.5, 22.75], [7.43, 0.41, 21.73], [0.75, 12.29, 21.92], [6.66, 4.24, 32.94], [0.4, 2.09, 32.79], [0.43, 5.26, 33.11], [3.49, 3.22, 33.11], [1.96, 4.24, 30.46], [8.23, 6.39, 30.44], [1.94, 0.99, 30.36], [8.26, 3.19, 30.36], [6.67, 4.24, 27.82], [0.4, 2.09, 27.82], [0.37, 5.3, 27.82], [3.57, 3.18, 27.82], [1.98, 4.22, 25.25], [8.21, 6.39, 25.33], [2.06, 0.93, 25.01], [8.22, 3.23, 25.27], [6.47, 3.81, 22.39], [0.15, 2.33, 22.79], [0.26, 5.56, 22.67], [2.51, 3.61, 21.88], [0.39, 8.54, 32.94], [3.53, 6.39, 32.79], [3.57, 9.56, 33.11], [6.62, 7.53, 33.11], [5.1, 8.55, 30.46], [1.96, 10.69, 30.44], [5.07, 5.29, 30.36], [1.99, 7.49, 30.36], [0.4, 8.54, 27.82], [3.53, 6.39, 27.82], [3.5, 9.61, 27.82], [6.7, 7.48, 27.82], [5.05, 8.56, 25.25], [1.99, 10.72, 25.26], [5.14, 5.31, 25.2], [1.91, 7.46, 25.2], [0.5, 8.9, 22.42], [3.51, 6.39, 22.72], [4.34, 9.32, 21.92], [6.65, 7.24, 22.66]], "relaxed_positions_A": [[0.83, 12.08, 7.23], [3.18, 0.83, 7.24], [2.22, 3.46, 7.21], [9.27, 9.45, 7.21], [3.57, 5.08, 7.3], [1.21, 7.82, 7.3], [3.42, 11.61, 7.38], [1.07, 1.3, 7.39], [2.21, 9.92, 7.94], [9.26, 2.99, 7.94], [0.73, 5.68, 7.96], [3.08, 7.23, 7.96], [0.03, 10.83, 9.37], [2.38, 2.08, 9.38], [3.14, 4.91, 9.36], [0.8, 8.0, 9.37], [0.03, 0.56, 9.29], [2.38, 12.35, 9.29], [1.25, 4.01, 9.25], [3.6, 8.9, 9.25], [0.82, 5.66, 10.67], [3.18, 7.24, 10.67], [2.36, 9.94, 10.68], [0.01, 2.96, 10.68], [3.59, 11.67, 10.95], [1.24, 1.24, 10.95], [3.59, 5.22, 11.44], [1.24, 7.68, 11.44], [2.35, 3.5, 11.66], [0.0, 9.41, 11.66], [0.87, 12.12, 11.65], [3.22, 0.79, 11.65], [0.02, 4.3, 13.02], [2.37, 8.61, 13.02], [3.18, 11.34, 13.02], [0.83, 1.57, 13.02], [0.01, 7.01, 13.02], [2.35, 5.9, 13.02], [1.24, 10.46, 13.02], [3.59, 2.45, 13.02], [0.83, 12.12, 14.38], [3.18, 0.79, 14.38], [2.35, 3.51, 14.41], [0.01, 9.4, 14.41], [3.59, 5.23, 14.63], [1.24, 7.68, 14.63], [3.59, 11.69, 15.14], [1.24, 1.22, 15.14], [2.35, 9.96, 15.37], [0.01, 2.95, 15.37], [0.83, 5.67, 15.39], [3.18, 7.24, 15.39], [-0.0, 10.77, 16.74], [2.37, 2.14, 16.74], [3.16, 4.9, 16.74], [0.81, 8.0, 16.74], [-0.0, 0.55, 16.72], [2.35, 12.36, 16.73], [1.25, 3.99, 16.73], [3.61, 8.91, 16.73], [0.83, 5.64, 18.1], [3.19, 7.26, 18.12], [2.31, 9.94, 18.1], [9.36, 2.95, 18.11], [3.58, 11.66, 18.42], [1.24, 1.24, 18.37], [3.5, 5.26, 18.88], [1.17, 7.61, 18.88], [2.28, 3.48, 19.07], [9.35, 9.35, 19.01], [0.87, 12.13, 19.0], [3.23, 0.79, 19.07], [9.34, 4.22, 20.44], [2.31, 8.58, 20.35], [2.99, 11.22, 20.43], [0.78, 1.65, 20.37], [9.27, 6.97, 20.42], [2.23, 5.92, 20.42], [1.02, 10.49, 20.38], [3.72, 2.48, 20.24], [5.53, 12.08, 7.23], [7.88, 0.83, 7.24], [6.92, 3.46, 7.21], [4.57, 9.45, 7.21], [8.27, 5.08, 7.3], [5.91, 7.82, 7.3], [8.12, 11.61, 7.38], [5.77, 1.3, 7.39], [6.91, 9.92, 7.94], [4.56, 2.99, 7.94], [5.43, 5.68, 7.96], [7.78, 7.23, 7.96], [4.73, 10.83, 9.37], [7.08, 2.08, 9.38], [7.84, 4.91, 9.36], [5.5, 8.0, 9.37], [4.73, 0.56, 9.29], [7.08, 12.35, 9.29], [5.95, 4.01, 9.25], [8.3, 8.9, 9.25], [5.52, 5.66, 10.67], [7.88, 7.24, 10.67], [7.06, 9.94, 10.68], [4.71, 2.96, 10.68], [8.29, 11.67, 10.95], [5.94, 1.24, 10.95], [8.29, 5.22, 11.44], [5.94, 7.68, 11.44], [7.05, 3.5, 11.66], [4.7, 9.41, 11.66], [5.57, 12.12, 11.65], [7.92, 0.79, 11.65], [4.72, 4.3, 13.02], [7.07, 8.61, 13.02], [7.88, 11.34, 13.02], [5.53, 1.57, 13.02], [4.7, 7.01, 13.02], [7.05, 5.9, 13.02], [5.94, 10.46, 13.02], [8.29, 2.45, 13.02], [5.53, 12.12, 14.38], [7.88, 0.79, 14.38], [7.05, 3.51, 14.41], [4.7, 9.4, 14.41], [8.29, 5.23, 14.63], [5.94, 7.68, 14.63], [8.29, 11.69, 15.14], [5.94, 1.22, 15.14], [7.05, 9.96, 15.37], [4.7, 2.95, 15.37], [5.53, 5.67, 15.39], [7.88, 7.24, 15.39], [4.72, 10.78, 16.78], [7.06, 2.13, 16.75], [7.86, 4.92, 16.74], [5.51, 8.01, 16.75], [4.69, 0.54, 16.73], [7.04, 12.36, 16.74], [5.96, 4.01, 16.74], [8.29, 8.91, 16.75], [5.51, 5.68, 18.1], [7.86, 7.25, 18.1], [7.01, 9.96, 18.16], [4.66, 2.97, 18.11], [8.25, 11.69, 18.38], [5.93, 1.2, 18.35], [8.31, 5.23, 18.91], [5.91, 7.69, 18.92], [7.03, 3.52, 19.03], [4.64, 9.46, 19.14], [5.55, 12.1, 19.18], [7.93, 0.8, 19.05], [4.65, 4.39, 20.39], [7.07, 8.6, 20.43], [8.06, 11.16, 20.42], [5.65, 1.75, 20.36], [4.61, 7.03, 20.43], [6.95, 5.88, 20.37], [6.06, 10.45, 20.38], [8.13, 2.42, 20.51], [3.54, 12.83, 33.07], [6.68, 10.67, 32.92], [6.71, 0.93, 33.24], [0.37, 11.81, 33.25], [8.24, 12.83, 30.59], [5.11, 2.06, 30.57], [8.22, 9.57, 30.49], [5.14, 11.77, 30.5], [3.55, 12.83, 27.95], [6.68, 10.68, 27.95], [6.65, 0.98, 27.95], [0.45, 11.76, 27.95], [8.29, 12.8, 25.19], [5.1, 2.07, 25.4], [8.28, 9.51, 25.36], [5.09, 11.8, 25.2], [3.94, 0.18, 22.16], [6.95, 10.47, 22.8], [7.4, 0.43, 21.81], [0.72, 12.26, 21.97], [6.67, 4.22, 33.07], [0.41, 2.07, 32.92], [0.45, 5.24, 33.24], [3.5, 3.2, 33.25], [1.98, 4.22, 30.59], [8.24, 6.37, 30.57], [1.96, 0.97, 30.49], [8.27, 3.17, 30.5], [6.68, 4.22, 27.95], [0.42, 2.07, 27.95], [0.38, 5.28, 27.95], [3.58, 3.16, 27.95], [1.99, 4.22, 25.35], [8.23, 6.37, 25.41], [2.08, 0.92, 25.1], [8.2, 3.21, 25.36], [6.42, 3.8, 22.48], [0.15, 2.33, 22.86], [0.22, 5.52, 22.72], [2.49, 3.63, 21.91], [0.41, 8.52, 33.07], [3.54, 6.37, 32.92], [3.58, 9.54, 33.24], [6.63, 7.51, 33.25], [5.11, 8.52, 30.59], [1.98, 10.67, 30.57], [5.09, 5.27, 30.49], [2.0, 7.47, 30.5], [0.42, 8.52, 27.95], [3.55, 6.37, 27.95], [3.52, 9.59, 27.95], [6.72, 7.46, 27.95], [5.1, 8.53, 25.33], [1.99, 10.69, 25.31], [5.18, 5.29, 25.32], [1.93, 7.47, 25.32], [0.54, 8.83, 22.49], [3.52, 6.36, 22.8], [4.3, 9.33, 22.01], [6.7, 7.22, 22.69]], "largest_force_eV_per_A": 0.03}, "notes_on_the_results": {"warnings": ["The joined cell has rearranged, moving an atom of Mg in LaMg₃ by 1.4 Å, and another search could end elsewhere."]}, "run_times": ["structure search with the learned potential PET-MAD and D3 (220 atoms): 470 s on 16 vCPUs (AMD EPYC).", "r²SCAN+rVV10 relaxation of a slab in our DFT code, 7 runs (60 to 220 atoms): 83 to 1,795 s each on 16 vCPUs (Intel Xeon).", "r²SCAN+rVV10 single point of a slab in our DFT code, 6 runs (160 to 220 atoms): 91 to 473 s each on 60 vCPUs (AMD EPYC, Intel Xeon).", "r²SCAN+rVV10 single point of a slab in our DFT code (60 atoms): 134 s on 16 vCPUs (Intel Xeon)."]}